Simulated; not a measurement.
{"case": "Zn in place of Ge or Si at the interface of Si₀.₅Ge₀.₅ on Si(001)", "method": "The results below are calculated by density functional theory, and not measured. Each follows the name of its functional. The learned potential PET-MAD relaxed 226 starting structures. From its lowest and displacements of the best, r²SCAN in our DFT code (PAW, 500 eV, Gaussian smearing of 0.1 eV) relaxed 24 to 0.02 eV/Å on a shifted 3×3 k-mesh, and gave the listed sites' values on 7×7. The cell keeps the clean superlattice's size. HSE06, also in our DFT code, ran on the whole cell at r²SCAN's structures. Its value is its difference from r²SCAN on 3×3, added to r²SCAN's. Taking that on 2×2 instead moves the energies and shifts that are given by up to 0.01 eV. For 2 of HSE06's sites our DFT code warned that a state with a gap or unpaired electrons might lie lower, which wasn't pursued. Band edges are the bulk crystal's in the same functional, placed in the cell by the potential at its atoms. For the lower density, only each region's lowest site, and any undistorted rival of a distorted one, were relaxed again by r²SCAN in a wider cell, with spin where they had it and values on 4×4. The meshes leave a change of under about 0.03 eV between the densities unresolved. A site has spin only where a moment is given. Nothing has spin–orbit coupling.", "check_against_measurements": "Eight partition energies, of B, P and As between Si or Ge and SiGe and of Be and Zn at junctions on GaAs and InP, were compared with values worked out from measured concentrations, after scaling to the measured alloy where that differed. r²SCAN had the preferred side right in all eight and missed them by 0.05 eV (root mean square), and HSE06 by 0.07 eV, against 0.12 eV for guessing no preference. Arsenic was tested only against Ge, and the values on Si are means over two ordered alloys, of which that with 25% Ge gave P no preference. No measurement tested the segregation energies to the interface itself, the shifts, the offsets, any interstitial, any other dopant or host, or any other sort of junction.", "numerical_checks": "In 13 cases at such junctions, r²SCAN single points in VASP came within 0.02 eV of our DFT code's for one segregation energy each and any shift, and a finer k-mesh moved those by up to 0.02 eV. A longer search found no lower site for that energy. In eight more, with Li, Na, Cu, Br, Tl, Pb, Sc and Cd, r²SCAN in VASP came within 0.03 eV.", "limits": "This is one ordered interface at 0 K, with one dopant atom in each cell. It has no steps, dislocations, vacancies, clusters or second phases, which can dominate a real sample, and nothing tests whether so much of the dopant would dissolve.", "interface": "Calculated figures here are r²SCAN's, unless another method is named. The cell is a coherent (001) superlattice of 27 Å of Si and 28 Å of Si₀.₅Ge₀.₅, in the diamond structure, at r²SCAN's lattice constant of Si (a = 5.444 Å). The Si₀.₅Ge₀.₅ is compressed by 1.9% in the plane. The Si₀.₅Ge₀.₅ is an ordered stand-in for the random alloy, in which every atom has two Ge and two Si neighbours. The atoms and the period were relaxed in r²SCAN from the ideal lattice's sites. No intermixed or stepped interface was tried, and there are no dislocations.", "definitions": "The segregation energy is that of the cell with Zn on the lowest site found at the interface, less that with it on the lowest found in one side's interior, both in place of Ge or Si. It is negative where the dopant prefers the interface, which reaches from about 3.6 Å under the boundary to 2.8 Å over it. The boundary is the height at which Si, below, meets Si₀.₅Ge₀.₅. The energies in sites count from that lowest site at the interface. Every cell is neutral and has one dopant, so in an interior too the dopants form a sheet. Its carriers can pass to the other side, 1 to 2 nm away, so that reference isn't a bulk crystal's at a set Fermi level. The shift is the rise that the dopant gives to the bands of Si₀.₅Ge₀.₅ against those of Si, from the electrostatic potential at each side's deep atoms, followed along its slope to the boundary. Only one of the cell's two interfaces is doped. An offset is the edge of Si₀.₅Ge₀.₅ less that of Si. Zn was also tried as an interstitial, with DFT only where the potential put that near the lowest. Sites that replace different atoms are compared at the chemical potentials that the crystals Si and SiGe set.", "warnings": ["The alloy is one ordered arrangement. In r²SCAN two such alloys on Si departed from a steady trend with Ge by about 0.1 eV in the conduction offset and 0.06 eV in donors' energies, so smaller values needn't have a random alloy's sign."], "dopant_density_in_1e14_per_cm2": 1.69, "segregation_energy_eV": {"from the interior of Si": {"r2SCAN": -0.43, "HSE06": -0.52}, "from the interior of Si₀.₅Ge₀.₅": {"r2SCAN": 0.07, "HSE06": 0.07}}, "band_offset_shift_eV": {"r2SCAN": null, "HSE06": null}, "lowest_site_at_the_interface": {"relaxed_in": "r2SCAN", "place": "the second atomic layer of Si₀.₅Ge₀.₅", "sort": "in place of Si", "height_over_the_boundary_A": 2.1, "neighbours": "2 Si at 2.38 to 2.39 Å and 2 Ge at 2.43 to 2.45 Å", "replaces_atom": 87}, "partition_energy_eV": {"inside Si₀.₅Ge₀.₅ less inside Si": {"r2SCAN": -0.5, "HSE06": -0.59}}, "band_offsets_eV": {"r2SCAN": {"clean": {"valence": 0.33, "conduction": 0.1}}, "HSE06": {"clean": {"valence": 0.38, "conduction": 0.08}}}, "at_a_lower_density_in_r2SCAN": {"dopant_density_in_1e14_per_cm2": 0.84, "segregation_energy_eV": {"from the interior of Si": -0.45, "from the interior of Si₀.₅Ge₀.₅": 0.1}, "band_offset_shift_eV": null, "neighbours_at_the_interface": "2 Si at 2.35 to 2.36 Å and 2 Ge at 2.40 Å"}, "sites": [{"relaxed_in": "r2SCAN", "place": "the interior of Si", "sort": "in place of Si", "height_over_the_boundary_A": -14.3, "neighbours": "4 Si at 2.41 Å", "replaces_atom": 37, "counts_as_the_interface": false, "energy_eV": {"r2SCAN": 0.43, "HSE06": 0.52}}, {"relaxed_in": "r2SCAN", "place": "the sixth atomic layer of Si", "sort": "in place of Si", "height_over_the_boundary_A": -7.5, "neighbours": "4 Si at 2.40 to 2.41 Å", "replaces_atom": 57, "counts_as_the_interface": false, "energy_eV": {"r2SCAN": 0.43}}, {"relaxed_in": "r2SCAN", "place": "the third atomic layer of Si", "sort": "in place of Si", "height_over_the_boundary_A": -3.4, "neighbours": "4 Si at 2.40 to 2.41 Å", "replaces_atom": 71, "counts_as_the_interface": true, "energy_eV": {"r2SCAN": 0.37}, "band_offset_shift_eV": {"r2SCAN": null}}, {"relaxed_in": "r2SCAN", "place": "the first atomic layer of Si", "sort": "in place of Si", "height_over_the_boundary_A": -0.7, "neighbours": "3 Si at 2.38 to 2.41 Å and 1 Ge at 2.49 Å", "replaces_atom": 77, "counts_as_the_interface": true, "energy_eV": {"r2SCAN": 0.22}, "band_offset_shift_eV": {"r2SCAN": null}}, {"relaxed_in": "r2SCAN", "place": "the first atomic layer of Si₀.₅Ge₀.₅", "sort": "in place of Si", "height_over_the_boundary_A": 0.7, "neighbours": "3 Si at 2.38 to 2.41 Å and 1 Ge at 2.48 Å", "replaces_atom": 83, "counts_as_the_interface": true, "energy_eV": {"r2SCAN": 0.14}, "band_offset_shift_eV": {"r2SCAN": null}}, {"relaxed_in": "r2SCAN", "place": "the second atomic layer of Si₀.₅Ge₀.₅", "sort": "in place of Ge", "height_over_the_boundary_A": 2.1, "neighbours": "2 Si at 2.38 to 2.39 Å and 2 Ge at 2.44 to 2.45 Å", "replaces_atom": 85, "counts_as_the_interface": true, "energy_eV": {"r2SCAN": 0.1, "HSE06": 0.15}, "band_offset_shift_eV": {"r2SCAN": null, "HSE06": null}}, {"relaxed_in": "r2SCAN", "place": "the second atomic layer of Si₀.₅Ge₀.₅", "sort": "in place of Si", "height_over_the_boundary_A": 2.1, "neighbours": "2 Si at 2.38 to 2.39 Å and 2 Ge at 2.43 to 2.45 Å", "replaces_atom": 87, "counts_as_the_interface": true, "energy_eV": {"r2SCAN": 0.0, "HSE06": 0.0}, "band_offset_shift_eV": {"r2SCAN": null, "HSE06": null}}, {"relaxed_in": "r2SCAN", "place": "the interior of Si₀.₅Ge₀.₅", "sort": "in place of Ge", "height_over_the_boundary_A": 13.3, "neighbours": "2 Si at 2.38 Å and 2 Ge at 2.43 Å", "replaces_atom": 117, "counts_as_the_interface": false, "energy_eV": {"r2SCAN": 0.05}}, {"relaxed_in": "r2SCAN", "place": "the interior of Si₀.₅Ge₀.₅", "sort": "in place of Si", "height_over_the_boundary_A": 13.3, "neighbours": "2 Si at 2.38 Å and 2 Ge at 2.44 Å", "replaces_atom": 119, "counts_as_the_interface": false, "energy_eV": {"r2SCAN": -0.07, "HSE06": -0.07}}], "change_in_an_electrons_potential_energy": {"about": "In r²SCAN, with the dopant on that lowest site: the median over the other atoms in slices of 4 Å, against the deep atoms of Si.", "height_over_the_boundary_A": [-26, -22, -18, -14, -10, -6, -2, 2, 6, 11, 14, 18, 22, 26], "eV": [-0.06, -0.05, -0.03, -0.01, 0.02, 0.05, 0.13, 0.11, 0.04, -0.05, -0.08, -0.09, -0.09, -0.08]}, "why_null": ["For r²SCAN's shift, HSE06's shift, the lower density's shift and a shift in sites: the doped cell has a partly filled band or bent bands, so that the shift depends on where it's read."], "structures": {"about": "Cartesian positions in Å, both relaxed in r²SCAN. The doped one has the lowest site at the interface, and began from PET-MAD's relaxed structure. Atoms count from 1.", "cell": [[7.6995, 0.0, 0.0], [0.0, 7.6995, 0.0], [0.0, 0.0, 55.3415]], "boundary_z": 27.25, "clean": ["Si 0.008 -0.029 0.707", "Si 3.858 3.821 0.707", "Si 3.843 0.025 0.694", "Si -0.007 3.874 0.694", "Si 1.928 0.006 2.065", "Si 5.778 3.856 2.066", "Si 5.772 -0.008 2.053", "Si 1.922 3.841 2.052", "Si 1.918 1.927 3.427", "Si 5.767 5.777 3.427", "Si 1.932 5.771 3.414", "Si 5.782 1.921 3.414", "Si 3.852 1.925 4.776", "Si 0.003 5.775 4.775", "Si 3.846 5.772 4.788", "Si -0.003 1.922 4.788", "Si 0.001 -0.004 6.144", "Si 3.850 3.846 6.144", "Si 3.849 0.001 6.142", "Si -0.001 3.851 6.142", "Si 1.925 0.000 7.505", "Si 5.775 3.850 7.505", "Si 5.774 -0.003 7.503", "Si 1.924 3.847 7.503", "Si 1.923 1.924 8.866", "Si 5.773 5.774 8.866", "Si 1.926 5.773 8.864", "Si 5.775 1.923 8.864", "Si 3.850 1.924 10.226", "Si 0.000 5.773 10.226", "Si 3.849 5.773 10.227", "Si -0.001 1.924 10.227", "Si -0.001 -0.002 11.588", "Si 3.850 3.848 11.588", "Si 3.849 -0.001 11.588", "Si 0.000 3.849 11.588", "Si 1.924 -0.001 12.949", "Si 5.774 3.849 12.949", "Si 5.774 -0.001 12.949", "Si 1.925 3.848 12.949", "Si 1.925 1.923 14.311", "Si 5.774 5.773 14.311", "Si 1.924 5.774 14.310", "Si 5.774 1.924 14.310", "Si 3.849 1.923 15.672", "Si 0.000 5.773 15.672", "Si 3.849 5.774 15.672", "Si 0.000 1.924 15.672", "Si -0.001 -0.001 17.032", "Si 3.849 3.849 17.032", "Si 3.850 -0.002 17.034", "Si 0.000 3.848 17.034", "Si 1.923 -0.001 18.394", "Si 5.773 3.849 18.393", "Si 5.775 0.000 18.395", "Si 1.925 3.849 18.395", "Si 1.925 1.923 19.755", "Si 5.775 5.773 19.755", "Si 1.924 5.775 19.757", "Si 5.774 1.925 19.757", "Si 3.849 1.922 21.118", "Si -0.001 5.772 21.118", "Si 3.851 5.778 21.116", "Si 0.001 1.928 21.116", "Si -0.003 0.002 22.472", "Si 3.847 3.852 22.472", "Si 3.852 -0.001 22.485", "Si 0.003 3.849 22.485", "Si 1.917 -0.001 23.833", "Si 5.768 3.848 23.833", "Si 5.782 0.004 23.846", "Si 1.932 3.854 23.846", "Si 1.929 1.919 25.195", "Si 5.779 5.769 25.195", "Si 1.922 5.784 25.208", "Si 5.772 1.934 25.208", "Si 3.844 1.901 26.567", "Si -0.007 5.751 26.567", "Si 3.858 5.804 26.553", "Si 0.008 1.955 26.553", "Ge -0.032 0.011 27.934", "Ge 3.818 3.860 27.934", "Si 3.875 -0.005 27.949", "Si 0.025 3.845 27.950", "Ge 1.940 -0.030 29.343", "Ge 5.789 3.819 29.343", "Si 5.756 0.026 29.358", "Si 1.906 3.877 29.358", "Ge 1.954 1.942 30.748", "Ge 5.804 5.792 30.748", "Si 1.897 5.758 30.763", "Si 5.746 1.907 30.763", "Si 3.866 1.905 32.169", "Si 0.016 5.754 32.169", "Ge 3.832 5.799 32.154", "Ge -0.018 1.949 32.154", "Ge -0.024 -0.017 33.567", "Ge 3.826 3.833 33.566", "Si 3.870 0.018 33.569", "Si 0.020 3.867 33.569", "Ge 1.945 -0.023 34.973", "Ge 5.794 3.827 34.972", "Si 5.754 0.022 34.976", "Si 1.905 3.871 34.975", "Ge 1.948 1.946 36.379", "Ge 5.797 5.796 36.379", "Si 1.903 5.756 36.381", "Si 5.753 1.907 36.381", "Si 3.869 1.906 37.788", "Si 0.018 5.756 37.787", "Ge 3.828 5.797 37.785", "Ge -0.021 1.948 37.785", "Ge -0.023 -0.020 39.192", "Ge 3.827 3.830 39.192", "Si 3.869 0.020 39.192", "Si 0.019 3.870 39.192", "Ge 1.945 -0.021 40.598", "Ge 5.796 3.829 40.598", "Si 5.754 0.021 40.598", "Si 1.904 3.871 40.598", "Ge 1.945 1.948 42.004", "Ge 5.796 5.797 42.004", "Si 1.904 5.756 42.004", "Si 5.754 1.906 42.004", "Si 3.869 1.907 43.410", "Si 0.019 5.756 43.410", "Ge 3.827 5.797 43.410", "Ge -0.023 1.947 43.411", "Ge -0.022 -0.021 44.818", "Ge 3.828 3.829 44.817", "Si 3.868 0.021 44.815", "Si 0.018 3.871 44.815", "Ge 1.948 -0.020 46.224", "Ge 5.796 3.830 46.224", "Si 5.752 0.021 46.221", "Si 1.903 3.870 46.221", "Ge 1.945 1.949 47.629", "Ge 5.793 5.799 47.630", "Si 1.904 5.755 47.627", "Si 5.754 1.905 47.627", "Si 3.870 1.909 49.033", "Si 0.019 5.759 49.032", "Ge 3.825 5.792 49.036", "Ge -0.024 1.943 49.036", "Ge -0.018 -0.023 50.448", "Ge 3.832 3.826 50.448", "Si 3.865 0.022 50.433", "Si 0.016 3.872 50.433", "Ge 1.954 -0.016 51.854", "Ge 5.804 3.833 51.854", "Si 5.746 0.018 51.839", "Si 1.897 3.869 51.839", "Ge 1.939 1.957 53.259", "Ge 5.790 5.806 53.259", "Si 1.906 5.749 53.245", "Si 5.756 1.899 53.244", "Si 3.875 1.930 54.652", "Si 0.025 5.780 54.653", "Ge 3.818 5.765 54.668", "Ge -0.032 1.915 54.668"], "doped": ["Si 0.003 0.025 0.708", "Si 3.853 3.875 0.708", "Si 3.838 0.079 0.694", "Si -0.012 3.928 0.694", "Si 1.923 0.060 2.064", "Si 5.773 3.909 2.064", "Si 5.767 0.044 2.050", "Si 1.917 3.894 2.050", "Si 1.912 1.980 3.423", "Si 5.761 5.829 3.423", "Si 1.926 5.823 3.409", "Si 5.776 1.974 3.409", "Si 3.847 1.977 4.768", "Si -0.003 5.827 4.768", "Si 3.840 5.824 4.781", "Si -0.009 1.975 4.781", "Si -0.006 0.048 6.134", "Si 3.844 3.898 6.134", "Si 3.842 0.054 6.132", "Si -0.008 3.903 6.132", "Si 1.918 0.051 7.493", "Si 5.768 3.901 7.493", "Si 5.767 0.049 7.490", "Si 1.917 3.899 7.491", "Si 1.916 1.975 8.851", "Si 5.766 5.825 8.851", "Si 1.918 5.824 8.849", "Si 5.768 1.974 8.849", "Si 3.842 1.974 10.208", "Si -0.008 5.824 10.208", "Si 3.842 5.824 10.210", "Si -0.009 1.974 10.210", "Si -0.009 0.048 11.568", "Si 3.842 3.898 11.567", "Si 3.841 0.049 11.568", "Si -0.009 3.899 11.567", "Si 1.916 0.048 12.926", "Si 5.766 3.898 12.926", "Si 5.766 0.048 12.927", "Si 1.916 3.898 12.924", "Si 1.915 1.974 14.284", "Si 5.765 5.822 14.285", "Si 1.916 5.822 14.283", "Si 5.765 1.973 14.285", "Si 3.839 1.973 15.643", "Si -0.009 5.820 15.643", "Si 3.839 5.821 15.643", "Si -0.009 1.973 15.643", "Si -0.009 0.047 16.999", "Si 3.838 3.897 17.003", "Si 3.838 0.047 17.000", "Si -0.009 3.897 17.005", "Si 1.914 0.046 18.360", "Si 5.763 3.896 18.360", "Si 5.765 0.046 18.354", "Si 1.916 3.896 18.366", "Si 1.915 1.968 19.721", "Si 5.763 5.824 19.713", "Si 1.914 5.824 19.723", "Si 5.763 1.967 19.715", "Si 3.842 1.962 21.077", "Si -0.017 5.823 21.076", "Si 3.843 5.826 21.077", "Si -0.014 1.969 21.075", "Si -0.016 0.047 22.437", "Si 3.844 3.894 22.420", "Si 3.845 0.044 22.451", "Si -0.020 3.895 22.428", "Si 1.907 0.041 23.797", "Si 5.756 3.892 23.793", "Si 5.772 0.048 23.818", "Si 1.916 3.895 23.762", "Si 1.909 1.984 25.126", "Si 5.769 5.807 25.163", "Si 1.913 5.801 25.136", "Si 5.761 1.982 25.175", "Si 3.809 1.959 26.512", "Si 0.003 5.779 26.518", "Si 3.830 5.844 26.505", "Si 0.008 1.989 26.515", "Ge -0.052 0.032 27.867", "Ge 3.813 3.907 27.914", "Si 3.857 0.049 27.855", "Si 0.027 3.880 27.927", "Ge 1.933 0.019 29.331", "Ge 5.790 3.867 29.327", "Zn 5.715 0.119 29.345", "Si 1.905 3.925 29.347", "Ge 1.952 1.993 30.746", "Ge 5.829 5.851 30.799", "Si 1.906 5.807 30.760", "Si 5.741 1.976 30.849", "Si 3.850 1.989 32.204", "Si 0.036 5.787 32.199", "Ge 3.841 5.844 32.171", "Ge -0.007 2.028 32.188", "Ge -0.016 0.038 33.582", "Ge 3.801 3.901 33.626", "Si 3.864 0.076 33.585", "Si 0.049 3.924 33.633", "Ge 1.946 0.035 35.000", "Ge 5.794 3.886 34.995", "Si 5.755 0.079 34.986", "Si 1.906 3.936 35.054", "Ge 1.950 1.993 36.422", "Ge 5.797 5.858 36.402", "Si 1.904 5.829 36.431", "Si 5.754 1.961 36.402", "Si 3.875 1.959 37.817", "Si 0.012 5.820 37.819", "Ge 3.835 5.861 37.817", "Ge -0.026 2.002 37.813", "Ge -0.029 0.040 39.225", "Ge 3.830 3.888 39.215", "Si 3.874 0.079 39.225", "Si 0.017 3.928 39.215", "Ge 1.945 0.038 40.621", "Ge 5.795 3.886 40.622", "Si 5.753 0.080 40.632", "Si 1.904 3.928 40.617", "Ge 1.944 2.006 42.024", "Ge 5.795 5.853 42.029", "Si 1.903 5.812 42.024", "Si 5.753 1.966 42.031", "Si 3.866 1.965 43.431", "Si 0.019 5.812 43.430", "Ge 3.825 5.853 43.430", "Ge -0.022 2.005 43.431", "Ge -0.023 0.036 44.835", "Ge 3.825 3.886 44.837", "Si 3.866 0.078 44.832", "Si 0.018 3.928 44.835", "Ge 1.945 0.036 46.240", "Ge 5.795 3.887 46.240", "Si 5.750 0.077 46.236", "Si 1.901 3.927 46.239", "Ge 1.942 2.005 47.644", "Ge 5.791 5.855 47.643", "Si 1.902 5.811 47.642", "Si 5.752 1.961 47.640", "Si 3.867 1.965 49.045", "Si 0.017 5.815 49.045", "Ge 3.823 5.849 49.048", "Ge -0.028 1.998 49.048", "Ge -0.022 0.033 50.458", "Ge 3.828 3.882 50.458", "Si 3.862 0.077 50.443", "Si 0.012 3.927 50.442", "Ge 1.951 0.039 51.862", "Ge 5.800 3.888 51.862", "Si 5.742 0.073 51.847", "Si 1.893 3.923 51.846", "Ge 1.936 2.011 53.264", "Ge 5.785 5.861 53.265", "Si 1.902 5.803 53.250", "Si 5.752 1.954 53.250", "Si 3.871 1.985 54.656", "Si 0.021 5.834 54.656", "Ge 3.813 5.819 54.671", "Ge -0.036 1.969 54.671"]}, "run_times": ["r²SCAN relaxation in our DFT code, 37 runs (160 to 320 atoms): 76 to 553 s each on 16 vCPUs (AMD EPYC, Intel Xeon).", "search of the dopant's sites with the learned potential PET-MAD (160 atoms): 439 s on 16 vCPUs (AMD EPYC).", "r²SCAN single point in our DFT code, 31 runs (2 to 160 atoms): 4 to 399 s each on 16 vCPUs (AMD EPYC, Intel Xeon).", "r²SCAN single point in our DFT code, 8 runs (160 atoms): 240 to 406 s each on 60 vCPUs (AMD EPYC, Intel Xeon).", "HSE06 single point in our DFT code, 5 runs (160 atoms): 155 to 232 s each on 32 vCPUs (AMD EPYC).", "HSE06 single point in our DFT code, 7 runs (2 to 160 atoms): 7 to 228 s each on 16 vCPUs (AMD EPYC).", "HSE06 single point in our DFT code, 3 runs (160 atoms): 642 to 1,179 s each on 60 vCPUs (AMD EPYC, Intel Xeon).", "r²SCAN single point in our DFT code, 4 runs (320 atoms): 284 to 485 s each on 32 vCPUs (AMD EPYC).", "r²SCAN band edges of a bulk crystal in our DFT code, 4 runs (2 to 8 atoms): 4 to 14 s each on 16 vCPUs (AMD EPYC).", "HSE06 band edges of a bulk crystal in our DFT code, 2 runs (2 to 8 atoms): 6 to 22 s each on 16 vCPUs (AMD EPYC)."]}